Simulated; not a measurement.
{"formula": "SrHfWO6", "space_group": "P-31c", "property": "band gap under pressure", "method": {"name": "r²SCAN, from cells of slightly less and more volume with the shape and atoms relaxed, at 0 K", "program": "dft", "known_error": "In our tests of r²SCAN on nine mostly stiff crystals without moments, the gap's dE/d ln V was on average 1.0 eV from the measured one and its dE/dP 7 meV per GPa, though a soft crystal's error per GPa can be many times that."}, "notes": ["The slopes leave out spin–orbit coupling, which can change them.", "The remaining notes are on the crystal's structure and ground state.", "In a wide-gap oxide of Ti, V, Nb, Ta, Mo or W, the gap in r²SCAN is typically 0 to 15% below the measured edge of absorption, by our tests."], "caution": "Some of these results are doubtful; see the notes after them.", "structure": {"cell": {"a": 5.354, "c": 10.536}, "sites": [["Sr", "2b", 0, 0, 0], ["Hf", "2c", "1/3", "2/3", 0.25], ["W", "2d", "2/3", "1/3", 0.25], ["O", "12i", 0.021, 0.3894, 0.6467]], "relaxed_in": "r²SCAN", "starting_structure": "a calculated one from the Alexandria database"}, "values": {"gap_slope_with_pressure_meV_per_GPa": 10.4, "gap_slope_with_log_volume_eV": -0.89, "least_direct_gap_slope_with_log_volume_eV": -0.3, "hydrostatic_bulk_modulus_GPa": 85.9}, "ground_state": {"method": "r²SCAN", "program": "dft", "energy_above_hull_meV_per_atom": 101, "band_gap_eV": 3.92, "band_gap_with_spin_orbit_eV": 3.84, "magnetic_order": "none"}, "notes_on_the_results": {"notes": ["With 2% less and more volume (steps of 0.02 in ln V), and the shape and atoms relaxed, the pressure changes by +1.78 and −1.65 GPa, which is a bulk modulus of 85.9 GPa. Each 1% of volume changes a by 0.13% and c by 0.75%.", "The r²SCAN gap changes by +18 meV when squeezed and by −18 meV when stretched, so dE/d ln V is −0.89 eV and dE/dP is 10.4 meV per GPa.", "The least direct gap changes by +6 meV when squeezed and by −6 meV when stretched, so its dE/d ln V is −0.30 eV and its dE/dP is 3.4 meV per GPa.", "A slope of under 1 eV in the volume is within the method's error, so even its sign is unsure."]}, "run_times": {"this_property": ["r²SCAN relaxation in a fixed cell, 5 runs (18 atoms, 196 k-points): from 11 s (1 step) to 15 s (4 steps) on 16 vCPUs (AMD EPYC), summing to 63 s.", "r²SCAN single point with band energies, 3 runs (18 atoms, 48 k-points, bands at 31 k-points): 20 to 21 s each on 4 vCPUs (AMD EPYC), summing to 62 s.", "Together these used 21 vCPU-minutes."]}}